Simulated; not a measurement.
{"formula": "BaMoO4", "space_group": "I4_1/a", "property": "relaxed structure and ground state", "method": {"name": "optB88-vdW", "program": "VASP 6.6.1", "in_general": "The crystal is relaxed with density functional theory in VASP, a plane-wave PAW code, using optB88-vdW, a nonlocal van der Waals functional, with spin. DFT starts from a learned potential's guess (PET-MAD or PET-OMat) where that lies near the starting structure, and from the starting structure too where the guess goes far. A few collinear magnetic orders are tried wherever a moment survives, and the relaxation keeps the starting symmetry unless such an order lowers it. All this is at 0 K, for perfectly ordered crystals, without zero-point energy, spin–orbit coupling or a Hubbard U. VASP gives the energies, forces and stresses, and our own optimiser moves the atoms and the cell, with the stress corrected for the finite cutoff."}, "structure": {"origin_choice": 2, "cell": {"a": 5.613, "c": 12.786}, "sites": [["Ba", "4a", 0, 0.25, 0.125], ["Mo", "4b", 0, 0.25, 0.625], ["O", "16f", 0.122, 0.0158, 0.7028]], "relaxed_in": "optB88-vdW", "starting_structure": "a measured one from the Crystallography Open Database", "before_relaxation": {"space_group": "I4_1/a", "origin_choice": 2, "cell": {"a": 5.585, "c": 12.829}, "sites": [["Ba", "4a", 0, 0.25, 0.125], ["Mo", "4b", 0, 0.25, 0.625], ["O", "16f", 0.1146, 0.0217, 0.7]]}}, "values": {"volume_Å3_per_atom": 16.79, "density_g_per_cm3": 4.9, "formation_energy_eV_per_atom": -2.817, "band_gap_eV": 3.97, "least_direct_gap_eV": 3.97, "magnetic_order": "none"}, "measured": ["Measured at 298 K: a = 5.585 Å and c = 12.829 Å (Nogueira et al., Journal of Applied Crystallography, 2013; COD 2300459). The relaxed volume is 0.7% larger. In the measured cell, the relaxed fractional coordinates put every atom within 0.07 Å of its measured place."], "notes_on_the_results": {"notes": ["Relaxed BaMoO₄: space group I4_1/a, 12 atoms in the primitive cell, 16.79 Å³ per atom, 4.90 g/cm³", "Neighbours: Ba has 8 O (4 at 2.75 and 4 at 2.78 Å) [BaO₈ triangular dodecahedron]. Mo has 4 O at 1.79 Å [MoO₄ tetrahedron]. O has 1 Mo at 1.79 Å and 2 Ba at 2.75 and 2.78 Å. The shortest Ba–Mo distance is 3.97 Å.", "Formation energy: −2.817 eV per atom, from bcc Ba (space group Im-3m), bcc Mo (space group Im-3m) and O₂ molecules.", "Magnetism: no moments survive from a start with parallel spins.", "Band gap (optB88-vdW): 3.97 eV, direct, at Γ."]}, "run_times": {"this_calculation": ["VASP, optB88-vdW single point, 2 runs (12 atoms): 47 s (32 k-points, spin-polarised, light settings) and 99 s (128 k-points) on 16 vCPUs.", "The learned potential PET-OMat, finite-difference Hessian to precondition DFT's relaxation (12 atoms): 9 s on 4 vCPUs (AMD EPYC).", "VASP, optB88-vdW relaxation (12 atoms, 32 k-points, 3 steps): 97 s on 16 vCPUs (AMD EPYC).", "VASP, optB88-vdW single point with band energies (12 atoms, 4×4×4 k-mesh, bands at 47 k-points): 82 s on 16 vCPUs (AMD EPYC).", "Together these used 87 vCPU-minutes."]}}